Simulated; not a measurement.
{"formula": "Ag2HgSnTe3S", "space_group": "Cm", "property": "Bader charges", "method": {"name": "r²SCAN+rVV10, with Bader's analysis of the density", "program": "our DFT code", "known_error": "In our tests on over 100 crystals, our DFT code's and VASP's mean charges of an element differed by 0.01 e in the median, and by about 0.3 e at most, in perchlorates, where our DFT code's match a calculation with all the electrons."}, "notes": ["A Bader charge is not an oxidation state: in a salt it's usually smaller, and in an alloy it also counts how the atoms share the space.", "Our own script averages the atoms' charges, and gives any maximum of the density on a bond between two like atoms of a non-metal or metalloid to those atoms.", "The values leave out spin–orbit coupling.", "The remaining notes are on the crystal's structure and ground state.", "The ground state's two gaps alone don't show whether spin–orbit coupling has inverted the bands.", "r²SCAN+rVV10 puts Cu's and Ag's filled d levels too high, so such a compound's gap is typically 0.6 to 1.1 eV too narrow, and can close."], "structure": {"cell": {"a": 8.739, "b": 8.94, "c": 7.628, "beta": 124.69}, "sites": [["Ag", "4b", 0, 0.219, 0], ["Hg", "2a", 0.5279, 0, 0.4713], ["Sn", "2a", 0.0243, 0, 0.4622], ["Te", "2a", 0.6351, 0, 0.1879], ["Te", "4b", 0.1214, 0.2446, 0.7298], ["S", "2a", 0.1451, 0, 0.2423]], "relaxed_in": "r²SCAN+rVV10", "starting_structure": "a calculated one from the Open Quantum Materials Database"}, "values": {"mean_charges_e": {"Ag": 0.22, "Hg": 0.26, "Sn": 0.99, "Te": -0.3, "S": -0.77}, "mean_basin_volumes_Å3": {"Ag": 24.2, "Hg": 28.9, "Sn": 24.5, "Te": 38.5, "S": 27.7}}, "ground_state": {"method": "r²SCAN+rVV10", "program": "our DFT code", "energy_above_hull_meV_per_atom": 46, "magnetic_order": "none"}, "run_times": {"this_property": ["Our DFT code, r²SCAN+rVV10 single point with Bader charges (8 atoms, 144 k-points): 44 s on 4 vCPUs (AMD EPYC)."]}}